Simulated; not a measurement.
{"formula": "Ca5PdPt2", "space_group": "I4/mcm", "property": "relaxed structure and formation energy", "method": {"name": "r²SCAN", "program": "our DFT code", "known_error": "On alloys and other crystals with few anions or none in our tests, it missed measured formation enthalpies by 0.05 eV per atom and volumes by 1.5% on average. Its competing phases and elements may have used any of our builds. Put on one zero, their energies agreed within 0.13 meV per atom in nine of ten, but about one magnetic run in fifty ended in another state."}, "notes": ["A learned potential took the relaxation's first steps, and DFT finished it. No distortion of lower symmetry was looked for, except any that an order of spins or orbitals brings, so the crystal may be unstable against one.", "The values with spin–orbit coupling rest on a further run, with no atom moved. All the others leave it out. In our tests on six compounds, our DFT code and VASP differed by 0.01 eV per atom on average in the coupling's effect on the formation energy.", "The hull is built from a list of measured and predicted phases of these elements, in the same method. Most of those were relaxed by a learned potential and then loosely by DFT, which in a few left the potential's cell as it was.", "In our tests the cohesive energies of 22 transition metals missed by 0.4 eV per atom on average, and a compound carries its elements' errors in proportion.", "The states at the Fermi level are averaged over about 0.1 eV.", "A label such as Ca1 counts that element's sites, in the structure's order.", "The formation energy is relative to fcc Ca, fcc Pd (ferromagnetic in r²SCAN, unlike the real metal; the moments lower that metal by about 10 meV per Pd atom) and fcc Pt.", "Our list of phases has no other structure of this formula, so none was compared."], "structure": {"cell": {"a": 7.643, "c": 14.126}, "sites": [["Ca", "4c", 0, 0, 0], ["Ca", "16l", 0.1715, 0.6715, 0.1394], ["Pd", "4a", 0, 0, 0.25], ["Pt", "8h", 0.3732, 0.8732, 0]], "relaxed_in": "r²SCAN", "before_relaxation": {"source": "a calculated one from the Alexandria database", "space_group": "I4/mcm", "cell": {"a": 7.696, "c": 14.09}, "sites": [["Ca", "4c", 0, 0, 0], ["Ca", "16l", 0.1702, 0.6702, 0.1402], ["Pd", "4a", 0, 0, 0.25], ["Pt", "8h", 0.372, 0.872, 0]]}}, "values": {"formation_energy_eV_per_atom": -0.778, "energy_above_hull_meV_per_atom": 7, "cohesive_energy_eV_per_atom": 4.01, "band_gap_eV": 0.0, "states_at_fermi_level_per_eV_per_atom": 0.37, "unenhanced_sommerfeld_coefficient_mJ_per_K2_per_mol_of_atoms": 0.88, "density_g_per_cm3": 5.61, "volume_Å3_per_atom": 25.79, "magnetic_order": "none", "formation_energy_with_spin_orbit_eV_per_atom": -0.75, "band_gap_with_spin_orbit_eV": 0.0, "states_at_fermi_level_with_spin_orbit_per_eV_per_atom": 0.4, "dimensions_of_bonding": 3, "is_polar": false, "nearest_neighbours_Å": {"Pt–Pt": 2.74, "Ca–Pt": 2.94, "Ca–Pd": 3.23}, "neighbours": {"Ca1": "4 Pt at 3.01 Å, 8 Ca at 3.45 Å and 2 Pd at 3.53 Å", "Ca2": "3 Pt (1 at 2.94 and 2 at 3.03 Å), 2 Pd at 3.23 Å and 4 Ca (2 at 3.45, 1 at 3.55 and 1 at 3.71 Å)", "Pd": "10 Ca (8 at 3.23 and 2 at 3.53 Å)", "Pt": "1 Pt at 2.74 Å and 8 Ca (2 at 2.94, 2 at 3.01 and 4 at 3.03 Å)"}, "lowest_mixture_of_other_formulas": [{"formula": "Ca3Pt2", "space_group": "R-3", "share_of_atoms": 0.438, "formation_energy_eV_per_atom": -0.911, "structure_is_from": "the Materials Project"}, {"formula": "Ca3Pd2", "space_group": "R-3", "share_of_atoms": 0.312, "formation_energy_eV_per_atom": -0.621, "structure_is_from": "the Materials Project"}, {"formula": "Ca7Pt3", "space_group": "Pnma", "share_of_atoms": 0.25, "formation_energy_eV_per_atom": -0.769, "structure_is_by_analogy": true}], "energy_above_that_mixture_meV_per_atom": 7}, "notes_on_the_results": {"notes": ["The relaxed crystal is itself among the listed phases, one from Alexandria.", "No lower state came from starting with parallel spins."]}, "run_times": {"relaxation_and_ground_state": ["The learned potential PET-MAD, first guess at the structure, which DFT may not use (16 atoms): 12 s on 4 vCPUs (AMD EPYC).", "Our DFT code, r²SCAN single point, 4 runs (16 atoms): from 15 s (75 k-points, light settings) to 28 s (75 k-points, spin-polarised, light settings) on 4 vCPUs (AMD EPYC), summing to 88 s.", "Our DFT code, r²SCAN single point (16 atoms, 245 k-points): 9 s on 16 vCPUs (AMD EPYC).", "Our DFT code, r²SCAN relaxation (16 atoms, 5×5×5 k-mesh, 5 steps): 11 s on 16 vCPUs (AMD EPYC).", "Our DFT code, r²SCAN single point with band energies (16 atoms, 5×5×5 k-mesh, bands at 70 k-points): 18 s on 16 vCPUs (AMD EPYC).", "Our DFT code, r²SCAN single point with density of states (16 atoms, 75 k-points, 600-point k-mesh for the density of states): 14 s on 16 vCPUs (AMD EPYC).", "Our DFT code, r²SCAN+SOC single point with density of states (16 atoms, 75 k-points, 600-point k-mesh for the density of states): 57 s on 16 vCPUs (AMD EPYC).", "Together these used 36 vCPU-minutes."]}}